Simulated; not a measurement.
{"formula": "Na2CaCeF8", "space_group": "I-4m2", "property": "spin–orbit splittings at the band edges", "method": {"name": "r²SCAN with spin–orbit coupling", "program": "dft", "known_error": "In our tests on 11 semiconductors with no atom heavier than tellurium, r²SCAN's split-off energies were typically 5% under the measured ones (in Carrier and Wei, arXiv:cond-mat/0403409), while its gaps are usually too narrow, and its spin splittings have had only one test against measurement (Sakano et al., arXiv:1205.3005)."}, "notes": ["The bands, and so the gap, were made self-consistent with spin–orbit coupling, with no atom moved.", "Coordinates of k are in the reciprocal axes of the conventional cell.", "The remaining notes are on the crystal's structure and ground state.", "The gap of a halide in r²SCAN is typically 25 to 35% too narrow, by our tests."], "structure": {"cell": {"a": 5.447, "c": 10.839}, "sites": [["Na", "2a", 0, 0, 0], ["Na", "2c", 0, 0.5, 0.25], ["Ca", "2b", 0, 0, 0.5], ["Ce", "2d", 0, 0.5, 0.75], ["F", "16j", 0.2358, 0.2566, 0.628]], "relaxed_in": "r²SCAN", "starting_structure": "a calculated one from the Alexandria database"}, "values": {"r²SCAN_gap_without_the_coupling_eV": 2.99, "r²SCAN_gap_with_the_coupling_eV": 2.85, "valence_top_at": "Γ", "conduction_bottom_at": "near k = (0.5, 0, 0.33)", "valence_spin_splitting_meV": 0, "valence_spin_splitting_coefficient_α_eV_Å": "under 0.05", "conduction_spin_splitting_meV": 1, "conduction_spin_splitting_coefficient_α_eV_Å": "under 0.05"}, "ground_state": {"method": "r²SCAN", "program": "dft", "energy_above_hull_meV_per_atom": 0, "magnetic_order": "none"}, "notes_on_the_results": {"notes": ["Without the coupling, neither edge is a threefold level that lies clear of the other bands, so no split-off energy is given.", "Spins at the valence edge: the band's two branches lie within 1 meV of each other. Near Γ they have no splitting that is linear in k, or one with a coefficient under 0.05 eV Å.", "Spins at the conduction edge: the band's two branches lie within 1 meV of each other. Near the zone-boundary point k = (0.5, 0, 0.5) they have no splitting that is linear in k, or one with a coefficient under 0.05 eV Å. The fit gives about 0.007, which is too small to be resolved here."]}, "run_times": {"this_property": ["r²SCAN+SOC single point with band energies (12 atoms, 75 k-points, with a search for the band edges over many further k-points): 30 s on 16 vCPUs (Intel Xeon)."]}}